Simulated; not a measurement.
{"formula": "SmFeO3", "space_group": "Pnma", "property": "each d shell's own U and V, and the gap and moments with them", "method": {"name": "linear response for U and V, starting from the crystal as relaxed in r²SCAN+U (U = 2.5 eV on Fe)", "program": "dft", "settings": {"element": "Fe"}, "run_in": "PBEsol+U+V", "as_run": ["The DFT code calculated U and V by linear response in PBEsol, in the ground state's magnetic order and with no atom moved, and repeated that until they were self-consistent."], "by_quantity": ["band gap, spin moment of Fe: PBEsol with its own U and V"], "in_general": "U, the repulsion within a d shell, and V, that with the ligands' p shells, come from their occupations' response to shifted levels, self-consistently in PBEsol, on the ground state's structure and magnetic order. A U belongs to its functional and orbitals, here the 2+ ions'. Gaps missed measured ones by 0.7 eV on average. A 3d oxide's valence top can be falsely O p, as in LiCoO₂. The DFT code calculates the states, their responses and each U and V. Our own scripts take means, gaps and orbitals' shares from its outputs, and the middle of any V that it gives only as a range.", "caveats": ["U and V are calculated, but the orbitals on which they act were chosen here partly for giving gaps nearer to some measured ones, perhaps including this crystal's.", "Our PAW files hold the 4f electrons of Sm in the core, as those of a trivalent ion, so its 4f moments and levels are left out unless a method treats that shell by name."]}, "notes": ["The DFT code calculated U and V by linear response in PBEsol, in the ground state's magnetic order and with no atom moved, and repeated that until they were self-consistent."], "values": {"mean_U_by_linear_response_in_eV": 6.17, "mean_V_to_the_ligands_by_linear_response_in_eV": 0.89, "band_gap_by_PBEsol+U+V_in_eV": 3.13, "largest_moment_of_an_atom_by_PBEsol+U+V_in_μB": 3.89, "d_share_of_the_valence-band_top_by_PBEsol+U+V_in_%": 13}, "structure": {"cell": {"a": 5.626, "b": 7.716, "c": 5.384}, "sites": [["Sm", "4c", 0.061, 0.25, 0.5157], ["Fe", "4a", 0, 0, 0], ["O", "4c", 0.4697, 0.25, 0.4024], ["O", "8d", 0.2012, 0.5512, 0.3]], "relaxed_in": "r²SCAN+U (U = 2.5 eV on Fe)", "starting_structure": "a measured one from the Crystallography Open Database"}, "notes_on_the_results": {"notes": ["U: Fe 6.17 eV. V: Fe–O 0.89 eV at 2.01 to 2.03 Å.", "Raising the d levels of one Fe atom drives electrons out of its shell at 0.191 per eV with the potential held, and at 0.0915 once the other electrons have responded. U is roughly the difference of those two rates' reciprocals.", "Occupations of the natural d orbitals, out of 1: Fe, 5.77 electrons, majority 0.99 × 5 and minority 0.27 × 2, 0.08 × 3.", "Band gap: U and V give 3.13 eV, the same U alone gives 2.97 eV, and plain PBEsol gives 0.55 eV.", "Moments within atomic spheres, with U and V, with the same U alone and with neither, in turn: Fe 3.89, 3.94 and 3.51 μB.", "Within 0.3 eV of the k-mesh's band edges, the valence band is 82% O p and 13% Fe d, and the conduction band 83% Fe d and 7% O p. Here d is counted on the 2+ ions' orbitals. So large a U sinks the filled d levels too far: the top came out mostly O p even in oxides whose real top is a 3d shell's, such as LiCoO₂, so this can't show whether the real top is d or p."]}, "run_times": {"this_calculation": ["PBEsol+U+V self-consistent Hubbard parameters by DFPT with ground states and bands (20 atoms, 8 k-points, 4-point q-mesh, spin-polarised): 5.8 min on 16 vCPUs (AMD EPYC)."]}}